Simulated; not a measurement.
{"material": "Re on H-terminated diamond(001)", "family": "contacts to diamond", "design": {"semiconductor": "diamond", "face": "(001)", "contact": "Re", "termination": "H"}, "name": "Re on H-terminated diamond(001)", "semiconductor": "diamond", "semiconductor_face": "(001)", "contact": "Re", "contact_structure": "hcp", "contact_space_group": "P6_3/mmc", "spin": "none, so any magnetic order is left out", "terminating_element": "H", "segregated_element": null, "method": "Periodic cells of alternating semiconductor and contact, each with two interfaces and its own orientation of the contact, which takes the strain. The learned potential PET-MAD chose each cell's endings and arrangement. Our DFT code then relaxed all but the semiconductor's middle in r²SCAN (PAW, 480 eV). A barrier joins r²SCAN's Fermi level to the bulk's HSE06 band edges through the electrostatic potential in that middle, with spin–orbit coupling in the valence edge. It and the interface energy are means of the cell's two interfaces. The interface energy is against the bulk semiconductor and the strained contact, whose strain energy is the learned potential's, at the chemical potentials given, which are in the middle of any range that is left free, and against the pure element for any added atoms. That with no reservoir has each cell at the potentials that favour it least, of those that the two crystals allow. A relaxation has settled once its forces are under 0.12 eV/Å and the next step promises under 0.03 eV, or once they are under 0.35 eV/Å and two steps have gained under 0.03 eV.", "check_against_measurements": {"summary": "This method failed its comparison with measurements on such contacts. Against published hole barriers of 38 contacts on bare or terminated diamond, it was 0.62 eV off (root mean square), and 0.31 eV too high on average. The difference between two contacts or terminations was 0.66 eV off, which ties with the 0.67 eV of predicting none. Compounds and interface energies are unchecked. That comparison came before terminated faces were made to keep their order, and a rerun of most of those cases was no better. The calculated gap is 5.30 eV, against a measured 5.47 (as quoted by Baumann and Nemanich, Journal of Applied Physics 83, 2072, 1998). So these values are this method's, and aren't known to be a real contact's.", "properties": {}}, "notes": ["with one cell, the barrier is that of the arrangement found, and another search could give a different one", "every interface is clean and at 0 K; the search lets the outer 3 to 4 Å of each crystal mix, which for a reactive metal can take up most or all of the contact, as that may be only 11 Å thick", "the search is short and can miss the lowest arrangement, and the barriers have no image lowering or band bending", "the k-mesh is shifted to leave out the zone's centre, so states at a band's very edge aren't sampled; a negative barrier means that the Fermi level lies in the band, and its size is rough", "VASP supplied the band edges' small steps from the k-mesh to the true extrema, and the spin–orbit shift", "each face has one terminating atom for each of its outer atoms, and the search favoured arrangements that keep that layer on it under the contact"], "electron_barrier_eV": 4.65, "hole_barrier_eV": 0.65, "hse06_band_gap_eV": 5.3, "interface_energy_J_per_m2": 3.19, "interface_energy_with_no_reservoir_J_per_m2": 3.19, "values_are": "means over the cells", "cells_without_a_result": 0, "barrier_standard_error_eV": 0.14, "barrier_standard_error_is": "from the 0.14 eV by which such a contact's cells usually scatter", "chemical_potentials_against_the_elements_eV": {"C": 0.0, "Re": 0.0}, "cells": [{"contact_face": "(0001)", "contact_strains_percent": [5.4, 4.3], "area_angstrom2": 50.7, "formula": "C160H16Re56", "electron_barrier_eV": 4.65, "hole_barrier_eV": 0.65, "interface_energy_J_per_m2": 3.19, "k_mesh": [6, 4, 1], "largest_force_eV_per_angstrom": 0.334, "relaxation_settled": true, "thickest_mixed_layer_angstrom": 0.0, "contact_atoms": 56, "contact_atoms_over_3.6_angstrom_from_the_semiconductors": 56, "structure_from_the_learned_potential": {"lattice_angstrom": [[-5.035, 0.0, 0.0], [-2.518, -10.071, 0.0], [-1.532, 1.035, 38.997]], "species": ["Re", "Re", "Re", "Re", "Re", "Re", "Re", "Re", "Re", "Re", "Re", "Re", "Re", "Re", "H", "H", "H", "H", "H", "H", "H", "H", "C", "C", "C", "C", "C", "C", "C", "C", "C", "C", "C", "C", "C", "C", "C", "C", "C", "C", "C", "C", "C", "C", "C", "C", "C", "C", "C", "C", "C", "C", "C", "C", "C", "C", "C", "C", "C", "C", "C", "C", "C", "C", "C", "C", "C", "C", "C", "C", "C", "C", "C", "C", "C", "C", "C", "C", "C", "C", "C", "C", "C", "C", "C", "C", "C", "C", "C", "C", "C", "C", "C", "C", "C", "C", "C", "C", "C", "C", "C", "C", "C", "C", "C", "C", "C", "C", "C", "C", "C", "C", "C", "C", "C", "C", "C", "C", "C", "C", "C", "C", "C", "C", "C", "C", "C", "C", "C", "C", "C", "C", "C", "C", "C", "C", "C", "C", "C", "C", "C", "C", "C", "C", "C", "C", "C", "C", "C", "C", "C", "C", "C", "C", "C", "C", "C", "C", "C", "C", "C", "C", "C", "C", "C", "C", "C", "C", "C", "C", "C", "C", "C", "C", "C", "C", "C", "C", "C", "C", "C", "C", "H", "H", "H", "H", "H", "H", "H", "H", "Re", "Re", "Re", "Re", "Re", "Re", "Re", "Re", "Re", "Re", "Re", "Re", "Re", "Re", "Re", "Re", "Re", "Re", "Re", "Re", "Re", "Re", "Re", "Re", "Re", "Re", "Re", "Re", "Re", "Re", "Re", "Re", "Re", "Re", "Re", "Re", "Re", "Re", "Re", "Re", "Re", "Re"], "cartesian_positions_angstrom": [[-2.186, -3.441, -13.595], [-2.182, -6.317, -13.596], [-7.221, -9.193, -13.594], [-4.704, -7.756, -13.595], [-4.704, -4.878, -13.594], [-2.185, -0.566, -13.591], [-4.703, -1.998, -13.591], [-3.858, -9.209, -11.603], [-3.864, -6.322, -11.608], [-3.859, -3.43, -11.603], [-6.375, -7.743, -11.598], [-3.864, -0.551, -11.598], [-1.346, -2.017, -11.598], [-1.339, -4.89, -11.597], [-6.294, -7.574, -8.952], [-1.251, -5.018, -8.955], [-6.284, -10.056, -8.95], [-1.256, -2.543, -8.949], [-3.764, -5.019, -8.945], [-3.775, -10.057, -8.946], [-3.777, -2.531, -8.94], [-3.78, -7.575, -8.942], [-6.294, -8.009, -7.937], [-1.253, -4.585, -7.939], [-6.29, -9.623, -7.938], [-3.772, -4.588, -7.937], [-3.777, -2.975, -7.935], [-3.779, -8.001, -7.932], [-3.775, -9.615, -7.94], [-1.258, -2.973, -7.936], [-5.038, -7.645, -7.126], [-5.036, -2.611, -7.13], [-2.517, -7.647, -7.129], [-5.03, -4.943, -7.13], [-2.513, -4.945, -7.132], [-2.517, -2.61, -7.134], [-5.032, -9.978, -7.13], [-2.516, -9.975, -7.133], [-5.036, -6.293, -6.314], [-2.513, -1.26, -6.319], [-5.033, -1.257, -6.321], [-2.516, -6.295, -6.317], [-2.516, -8.813, -6.142], [-2.518, -3.777, -6.146], [-5.036, -3.777, -6.143], [-5.034, -8.813, -6.138], [-6.295, -6.301, -5.391], [-1.255, -1.257, -5.389], [-3.772, -1.259, -5.392], [-3.775, -6.297, -5.393], [-1.259, -3.781, -5.293], [-6.295, -8.815, -5.29], [-3.772, -8.813, -5.29], [-3.777, -3.78, -5.293], [-3.777, -7.543, -4.45], [-3.776, -0.013, -4.448], [-6.294, -7.545, -4.448], [-1.26, -2.509, -4.453], [-3.776, -2.51, -4.452], [-6.295, -5.052, -4.452], [-3.776, -5.049, -4.451], [-1.259, -0.011, -4.447], [-5.036, -10.071, -3.561], [-5.036, -7.553, -3.561], [-5.036, -5.036, -3.561], [-2.518, -10.071, -3.561], [-2.518, -7.553, -3.561], [-2.518, -5.036, -3.561], [-2.518, -2.518, -3.561], [-5.036, -2.518, -3.561], [-5.036, -8.812, -2.67], [-5.036, -6.294, -2.67], [-5.036, -3.777, -2.67], [-2.518, -8.812, -2.67], [-2.518, -6.294, -2.67], [-2.518, -3.777, -2.67], [-2.518, -1.259, -2.67], [-5.036, -1.259, -2.67], [-1.259, -1.259, -1.78], [-3.777, -8.812, -1.78], [-3.777, -6.294, -1.78], [-3.777, -1.259, -1.78], [-6.294, -8.812, -1.78], [-6.294, -6.294, -1.78], [-1.259, -3.777, -1.78], [-3.777, -3.777, -1.78], [-3.777, -10.071, -0.89], [-3.777, -7.553, -0.89], [-3.777, -5.036, -0.89], [-3.777, 0.0, -0.89], [-6.294, -7.553, -0.89], [-6.294, -5.036, -0.89], [-1.259, -2.518, -0.89], [-3.777, -2.518, -0.89], [-5.036, -2.518, 0.0], [-2.518, -10.071, 0.0], [-2.518, -7.553, 0.0], [-2.518, -2.518, 0.0], [-5.036, -10.071, 0.0], [-5.036, -7.553, 0.0], [-5.036, -5.036, 0.0], [-2.518, -5.036, 0.0], [-5.036, -1.259, 0.89], [-2.518, -8.812, 0.89], [-2.518, -6.294, 0.89], [-2.518, -1.259, 0.89], [-5.036, -8.812, 0.89], [-5.036, -6.294, 0.89], [-5.036, -3.777, 0.89], [-2.518, -3.777, 0.89], [-3.777, -3.777, 1.78], [-3.777, -1.259, 1.78], [-6.294, -8.812, 1.78], [-1.259, -3.777, 1.78], [-1.259, -1.259, 1.78], [-3.777, -8.812, 1.78], [-3.777, -6.294, 1.78], [-6.294, -6.294, 1.78], [-3.777, -2.518, 2.67], [-6.294, -10.071, 2.67], [-6.294, -7.553, 2.67], [-1.259, -2.518, 2.67], [-3.777, -10.071, 2.67], [-3.777, -7.553, 2.67], [-3.777, -5.036, 2.67], [-1.259, -5.036, 2.67], [-2.518, -5.036, 3.561], [-2.518, -2.518, 3.561], [-5.036, -10.071, 3.561], [-5.036, -5.036, 3.561], [-5.036, -2.518, 3.561], [-2.518, -10.071, 3.561], [-2.518, -7.553, 3.561], [-5.036, -7.553, 3.561], [-5.037, -6.282, 4.45], [-5.035, -3.79, 4.448], [-2.52, -3.791, 4.451], [-2.521, -8.826, 4.448], [-2.516, -1.246, 4.445], [-5.037, -1.244, 4.446], [-2.519, -6.281, 4.45], [-5.035, -8.825, 4.444], [-6.296, -6.278, 5.337], [-3.779, -3.792, 5.341], [-3.777, -6.281, 5.339], [-1.258, -3.788, 5.338], [-1.26, -1.245, 5.337], [-6.295, -8.826, 5.332], [-3.776, -1.248, 5.336], [-3.78, -8.823, 5.335], [-1.258, -2.516, 6.175], [-3.779, -7.553, 6.174], [-6.293, -7.554, 6.173], [-3.775, -2.52, 6.179], [-6.295, -5.035, 6.279], [-3.778, -5.036, 6.28], [-1.261, 0.002, 6.276], [-3.782, 0.001, 6.276], [-2.52, -7.552, 7.022], [-5.035, -7.552, 7.023], [-5.036, -2.522, 7.026], [-2.515, -2.516, 7.027], [-2.523, -10.073, 7.206], [-5.037, -5.038, 7.205], [-2.519, -5.036, 7.207], [-5.038, -10.07, 7.206], [-2.518, -3.68, 8.017], [-5.035, -1.356, 8.018], [-5.039, -8.714, 8.014], [-2.522, -8.717, 8.015], [-2.514, -1.353, 8.018], [-2.519, -6.39, 8.017], [-5.033, -3.685, 8.017], [-5.039, -6.39, 8.015], [-3.773, -1.715, 8.819], [-6.297, -8.358, 8.817], [-3.781, -8.357, 8.822], [-3.774, -3.326, 8.82], [-1.258, -3.325, 8.823], [-1.259, -1.713, 8.824], [-3.779, -6.746, 8.815], [-6.297, -6.748, 8.82], [-3.772, -1.273, 9.824], [-3.778, -8.797, 9.83], [-3.772, -3.752, 9.829], [-3.774, -6.316, 9.824], [-6.299, -8.791, 9.827], [-1.261, -3.76, 9.838], [-1.261, -1.279, 9.839], [-6.299, -6.315, 9.834], [-1.212, -3.837, 12.513], [-1.21, -0.968, 12.513], [-6.24, -9.582, 12.517], [-3.721, -5.28, 12.519], [-3.729, -8.174, 12.52], [-6.247, -6.69, 12.52], [-3.729, -2.395, 12.521], [-2.879, -0.957, 14.507], [-2.878, -3.839, 14.508], [-2.88, -9.596, 14.508], [-5.398, -5.272, 14.51], [-2.878, -6.714, 14.509], [-5.396, -8.153, 14.509], [-5.396, -2.399, 14.51], [-6.242, -9.591, 16.742], [-3.726, -8.156, 16.742], [-6.244, -6.713, 16.742], [-3.725, -2.398, 16.741], [-1.208, -0.96, 16.744], [-3.724, -5.277, 16.742], [-1.208, -3.837, 16.744], [-2.879, -9.594, 18.862], [-5.397, -8.155, 18.861], [-2.879, -6.717, 18.862], [-5.397, -2.4, 18.862], [-2.88, -0.962, 18.862], [-5.397, -5.278, 18.862], [-2.88, -3.839, 18.863], [-6.24, -9.596, 21.051], [-3.723, -8.157, 21.051], [-6.24, -6.718, 21.051], [-3.723, -2.402, 21.052], [-1.205, -0.962, 21.051], [-3.723, -5.279, 21.051], [-1.204, -3.84, 21.051], [-2.876, -9.597, 23.171], [-5.394, -8.161, 23.172], [-2.875, -6.72, 23.169], [-5.394, -2.402, 23.172], [-2.876, -0.966, 23.171], [-5.395, -5.282, 23.172], [-2.875, -3.843, 23.169]]}, "structure_relaxed_in_r2scan": {"lattice_angstrom": [[-5.035, 0.0, 0.0], [-2.518, -10.071, 0.0], [-1.549, 1.083, 39.012]], "species": ["Re", "Re", "Re", "Re", "Re", "Re", "Re", "Re", "Re", "Re", "Re", "Re", "Re", "Re", "H", "H", "H", "H", "H", "H", "H", "H", "C", "C", "C", "C", "C", "C", "C", "C", "C", "C", "C", "C", "C", "C", "C", "C", "C", "C", "C", "C", "C", "C", "C", "C", "C", "C", "C", "C", "C", "C", "C", "C", "C", "C", "C", "C", "C", "C", "C", "C", "C", "C", "C", "C", "C", "C", "C", "C", "C", "C", "C", "C", "C", "C", "C", "C", "C", "C", "C", "C", "C", "C", "C", "C", "C", "C", "C", "C", "C", "C", "C", "C", "C", "C", "C", "C", "C", "C", "C", "C", "C", "C", "C", "C", "C", "C", "C", "C", "C", "C", "C", "C", "C", "C", "C", "C", "C", "C", "C", "C", "C", "C", "C", "C", "C", "C", "C", "C", "C", "C", "C", "C", "C", "C", "C", "C", "C", "C", "C", "C", "C", "C", "C", "C", "C", "C", "C", "C", "C", "C", "C", "C", "C", "C", "C", "C", "C", "C", "C", "C", "C", "C", "C", "C", "C", "C", "C", "C", "C", "C", "C", "C", "C", "C", "C", "C", "C", "C", "C", "C", "H", "H", "H", "H", "H", "H", "H", "H", "Re", "Re", "Re", "Re", "Re", "Re", "Re", "Re", "Re", "Re", "Re", "Re", "Re", "Re", "Re", "Re", "Re", "Re", "Re", "Re", "Re", "Re", "Re", "Re", "Re", "Re", "Re", "Re", "Re", "Re", "Re", "Re", "Re", "Re", "Re", "Re", "Re", "Re", "Re", "Re", "Re", "Re"], "cartesian_positions_angstrom": [[-2.192, -3.45, -13.597], [-2.188, -6.326, -13.597], [-7.227, -9.202, -13.597], [-4.71, -7.765, -13.596], [-4.71, -4.887, -13.595], [-2.19, -0.573, -13.596], [-4.708, -2.009, -13.596], [-3.857, -9.217, -11.594], [-3.86, -6.329, -11.595], [-3.858, -3.439, -11.594], [-6.375, -7.758, -11.589], [-3.86, -0.562, -11.591], [-1.341, -2.022, -11.591], [-1.34, -4.894, -11.588], [-6.293, -7.565, -8.954], [-1.262, -5.018, -8.95], [-6.287, -10.052, -8.952], [-1.26, -2.537, -8.952], [-3.773, -5.01, -8.952], [-3.777, -10.06, -8.955], [-3.777, -2.528, -8.955], [-3.78, -7.575, -8.951], [-6.294, -8.01, -7.944], [-1.263, -4.58, -7.936], [-6.293, -9.624, -7.937], [-3.778, -4.584, -7.94], [-3.777, -2.965, -7.945], [-3.775, -8.01, -7.943], [-3.778, -9.625, -7.944], [-1.262, -2.964, -7.935], [-5.034, -7.65, -7.138], [-5.035, -2.608, -7.131], [-2.519, -7.652, -7.137], [-5.036, -4.941, -7.13], [-2.523, -4.942, -7.129], [-2.521, -2.606, -7.13], [-5.036, -9.981, -7.13], [-2.518, -9.978, -7.131], [-5.036, -6.298, -6.329], [-2.521, -1.258, -6.321], [-5.035, -1.258, -6.321], [-2.519, -6.3, -6.328], [-2.515, -8.81, -6.146], [-2.519, -3.774, -6.143], [-5.038, -3.775, -6.143], [-5.037, -8.811, -6.147], [-6.295, -6.294, -5.399], [-1.261, -1.265, -5.397], [-3.776, -1.262, -5.394], [-3.778, -6.299, -5.4], [-1.261, -3.774, -5.295], [-6.294, -8.814, -5.297], [-3.775, -8.812, -5.301], [-3.779, -3.776, -5.296], [-3.777, -7.547, -4.454], [-3.776, -0.011, -4.451], [-6.294, -7.546, -4.455], [-1.259, -2.508, -4.448], [-3.776, -2.509, -4.449], [-6.295, -5.043, -4.453], [-3.776, -5.048, -4.455], [-1.259, -0.011, -4.456], [-5.036, -10.071, -3.561], [-5.036, -7.553, -3.561], [-5.036, -5.036, -3.561], [-2.518, -10.071, -3.561], [-2.518, -7.553, -3.561], [-2.518, -5.036, -3.561], [-2.518, -2.518, -3.561], [-5.036, -2.518, -3.561], [-5.036, -8.812, -2.67], [-5.036, -6.294, -2.67], [-5.036, -3.777, -2.67], [-2.518, -8.812, -2.67], [-2.518, -6.294, -2.67], [-2.518, -3.777, -2.67], [-2.518, -1.259, -2.67], [-5.036, -1.259, -2.67], [-1.259, -1.259, -1.78], [-3.777, -8.812, -1.78], [-3.777, -6.294, -1.78], [-3.777, -1.259, -1.78], [-6.294, -8.812, -1.78], [-6.294, -6.294, -1.78], [-1.259, -3.777, -1.78], [-3.777, -3.777, -1.78], [-3.777, -10.071, -0.89], [-3.777, -7.553, -0.89], [-3.777, -5.036, -0.89], [-3.777, 0.0, -0.89], [-6.294, -7.553, -0.89], [-6.294, -5.036, -0.89], [-1.259, -2.518, -0.89], [-3.777, -2.518, -0.89], [-5.036, -2.518, 0.0], [-2.518, -10.071, 0.0], [-2.518, -7.553, 0.0], [-2.518, -2.518, 0.0], [-5.036, -10.071, 0.0], [-5.036, -7.553, 0.0], [-5.036, -5.036, 0.0], [-2.518, -5.036, 0.0], [-5.036, -1.259, 0.89], [-2.518, -8.812, 0.89], [-2.518, -6.294, 0.89], [-2.518, -1.259, 0.89], [-5.036, -8.812, 0.89], [-5.036, -6.294, 0.89], [-5.036, -3.777, 0.89], [-2.518, -3.777, 0.89], [-3.777, -3.777, 1.78], [-3.777, -1.259, 1.78], [-6.294, -8.812, 1.78], [-1.259, -3.777, 1.78], [-1.259, -1.259, 1.78], [-3.777, -8.812, 1.78], [-3.777, -6.294, 1.78], [-6.294, -6.294, 1.78], [-3.777, -2.518, 2.67], [-6.294, -10.071, 2.67], [-6.294, -7.553, 2.67], [-1.259, -2.518, 2.67], [-3.777, -10.071, 2.67], [-3.777, -7.553, 2.67], [-3.777, -5.036, 2.67], [-1.259, -5.036, 2.67], [-2.518, -5.036, 3.561], [-2.518, -2.518, 3.561], [-5.036, -10.071, 3.561], [-5.036, -5.036, 3.561], [-5.036, -2.518, 3.561], [-2.518, -10.071, 3.561], [-2.518, -7.553, 3.561], [-5.036, -7.553, 3.561], [-5.037, -6.281, 4.449], [-5.036, -3.79, 4.451], [-2.516, -3.788, 4.449], [-2.515, -8.827, 4.453], [-2.52, -1.248, 4.448], [-5.034, -1.246, 4.45], [-2.519, -6.281, 4.451], [-5.04, -8.823, 4.45], [-6.295, -6.282, 5.342], [-3.775, -3.787, 5.339], [-3.78, -6.28, 5.341], [-1.26, -3.793, 5.338], [-1.26, -1.247, 5.34], [-6.294, -8.83, 5.347], [-3.776, -1.244, 5.343], [-3.778, -8.825, 5.343], [-1.257, -2.521, 6.179], [-3.776, -7.55, 6.185], [-6.291, -7.556, 6.178], [-3.775, -2.514, 6.181], [-6.294, -5.036, 6.285], [-3.775, -5.033, 6.284], [-1.26, -0.003, 6.288], [-3.776, -0.004, 6.286], [-2.513, -7.554, 7.037], [-5.038, -7.552, 7.037], [-5.034, -2.514, 7.033], [-2.516, -2.515, 7.035], [-2.513, -10.075, 7.209], [-5.036, -5.036, 7.212], [-2.517, -5.037, 7.212], [-5.04, -10.074, 7.21], [-2.516, -3.685, 8.022], [-5.032, -1.349, 8.023], [-5.038, -8.723, 8.022], [-2.516, -8.723, 8.02], [-2.52, -1.35, 8.024], [-2.518, -6.388, 8.029], [-5.034, -3.683, 8.022], [-5.036, -6.386, 8.028], [-3.778, -1.705, 8.836], [-6.295, -8.363, 8.834], [-3.775, -8.358, 8.83], [-3.775, -3.32, 8.827], [-1.258, -3.316, 8.829], [-1.258, -1.7, 8.832], [-3.777, -6.743, 8.84], [-6.295, -6.749, 8.842], [-3.772, -1.268, 9.843], [-3.774, -8.793, 9.842], [-3.773, -3.753, 9.836], [-3.77, -6.314, 9.85], [-6.288, -8.79, 9.847], [-1.256, -3.751, 9.844], [-1.255, -1.27, 9.847], [-6.3, -6.306, 9.851], [-1.195, -3.85, 12.478], [-1.194, -0.98, 12.479], [-6.227, -9.598, 12.483], [-3.709, -5.294, 12.484], [-3.712, -8.185, 12.483], [-6.23, -6.71, 12.481], [-3.711, -2.408, 12.485], [-2.861, -0.973, 14.486], [-2.86, -3.852, 14.486], [-2.862, -9.608, 14.487], [-5.381, -5.288, 14.487], [-2.859, -6.729, 14.485], [-5.377, -8.167, 14.485], [-5.377, -2.413, 14.486], [-6.247, -9.594, 16.754], [-3.728, -8.155, 16.754], [-6.247, -6.718, 16.754], [-3.729, -2.401, 16.754], [-1.212, -0.963, 16.756], [-3.729, -5.278, 16.754], [-1.211, -3.839, 16.756], [-2.862, -9.585, 18.817], [-5.38, -8.146, 18.817], [-2.862, -6.707, 18.817], [-5.38, -2.391, 18.818], [-2.863, -0.952, 18.817], [-5.38, -5.268, 18.816], [-2.863, -3.83, 18.818], [-6.255, -9.587, 21.086], [-3.738, -8.147, 21.085], [-6.254, -6.709, 21.085], [-3.738, -2.393, 21.085], [-1.22, -0.954, 21.085], [-3.738, -5.27, 21.086], [-1.219, -3.832, 21.085], [-2.871, -9.575, 23.148], [-5.39, -8.136, 23.149], [-2.872, -6.699, 23.147], [-5.39, -2.382, 23.148], [-2.871, -0.944, 23.148], [-5.388, -5.26, 23.15], [-2.871, -3.82, 23.147]]}}], "run_times": ["structure search with the learned potential PET-MAD, 2 runs (224 to 232 atoms): 1,916 to 1,947 s each on 16 vCPUs (AMD EPYC).", "r²SCAN relaxation in our DFT code (232 atoms): 365 s on 16 vCPUs (AMD EPYC).", "r²SCAN single point in our DFT code (232 atoms): 1,598 s on 16 vCPUs (AMD EPYC)."]}